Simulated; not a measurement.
{"formula": "Ca6SeS5", "space_group": "C2/m", "property": "elastic stiffness", "method": {"name": "r²SCAN, from the stresses under strains of about 1% with the atoms relaxed, at 0 K", "program": "dft", "known_error": "In our tests of r²SCAN on semiconductors and insulators without moments, the bulk modulus was typically 6% from the measured one (167 crystals), and the shear modulus 4%, mostly too high (57)."}, "notes": ["The constants are the independent ones, in Voigt's notation, with x along a and y in the plane of a and b.", "The first three moduli are a polycrystal's, as Hill's means of Reuss's and Voigt's bounds, and they give the sound speeds and the Debye temperature. The hydrostatic bulk modulus is a single crystal's, in the limit of zero pressure. The minimum conductivity is Cahill's estimate of what vibrations alone would carry in the same solid fully disordered, at high temperature, and isn't the crystal's.", "An elastically stable crystal can still have unstable vibrations.", "The remaining notes are on the crystal's structure and ground state.", "The gap in r²SCAN is typically 20 to 30% too narrow, by our tests."], "values": {"bulk_modulus_GPa": 59.6, "shear_modulus_GPa": 41.8, "young_modulus_GPa": 102, "poisson_ratio": 0.22, "elastically_stable": true, "elastic_constants_GPa": {"C11": 113, "C12": 29.8, "C13": 36.3, "C22": 113, "C23": 36.2, "C33": 106, "C44": 48.0, "C55": 48.1, "C66": 41.4, "C15": -9.2, "C25": 9.2, "C35": 0.0, "C46": 9.2}, "density_g_per_cm3": 2.81, "hydrostatic_bulk_modulus_GPa": 59.6, "bulk_modulus_bounds_GPa": [59.6, 59.6], "shear_modulus_bounds_GPa": [40.8, 42.8], "universal_anisotropy_index": 0.24, "bulk_over_shear_modulus": 1.43, "young_moduli_along_x_y_z_GPa": [94.9, 95.0, 87.9], "linear_compressibilities_along_x_y_z_per_TPa": [5.59, 5.59, 5.59], "longitudinal_sound_speed_km_per_s": 6.4, "transverse_sound_speed_km_per_s": 3.86, "mean_sound_speed_km_per_s": 4.26, "debye_temperature_K": 443, "minimum_lattice_thermal_conductivity_W_per_m_K": 0.95}, "structure": {"cell": {"a": 7.027, "b": 12.169, "c": 7.025, "beta": 109.48}, "sites": [["Ca", "4i", 0.2548, 0, 0.7464], ["Ca", "8j", 0.2461, 0.3303, 0.7476], ["Se", "2a", 0, 0, 0], ["S", "2d", 0, 0.5, 0.5], ["S", "4g", 0, 0.3334, 0], ["S", "4h", 0, 0.166, 0.5]], "relaxed_in": "r²SCAN", "starting_structure": "a calculated one from the Alexandria database"}, "ground_state": {"method": "r²SCAN", "program": "dft", "energy_above_hull_meV_per_atom": 5, "magnetic_order": "none"}, "run_times": {"this_property": ["r²SCAN relaxation in a fixed cell for the elastic constants, 8 runs (12 atoms, 4×4×4 k-mesh): from 8 s (2 steps) to 15 s (3 steps) on 16 vCPUs (AMD EPYC), summing to 95 s."]}}